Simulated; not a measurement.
{"material": "amorphous Nb₀.₈Ta₀.₂O₂.₅ on 4H-SiC", "family": "amorphous insulators on GaN and silicon carbide", "design": {"channel": "4H-SiC", "host": "Nb", "guest": "Ta", "share": 0.2, "nitrogen": 0}, "what": "one periodic stack of amorphous Nb₀.₈Ta₀.₂O₂.₅ and 4H-SiC(0001), with two interfaces", "formula": "Nb21Ta5C120H24O77Si120", "method": "Quenched from the melt with the learned potential PET-MAD, and partly relaxed in r²SCAN with the channel's inner planes held. The barriers use this stack's line-up, HSE06 edges for the channel, and dielectric-dependent PBE0 edges for the vibrating glass. The channel is two mirrored halves, whose backs are capped with hydrogen and face each other across a gap.", "check_against_measurements": {"summary": "Barriers for holes were compared with 18 photoemission values from three groups, mostly of simple oxides on GaN. A change of insulator within one group's values was 0.63 eV off, against 1.03 eV for predicting no change, but among the metal oxides alone it was hardly better than predicting no change. Barriers for electrons failed the same check (1.6 eV off, no better than no change), and oxynitrides, the interface's own dipole and the other properties are unchecked.", "properties": {"barrier for holes": {"bar": "missed, with an error in a change of 0.63 eV, where 0.5 was allowed and predicting no change gives 1.03", "least_change_taken_as_resolved": "0.65 eV"}}, "failed": {"barrier for electrons": "an error in a change of 1.63 eV, against a bar of 0.50 and 1.60 for predicting no change"}}, "known_limit": "Against 12 measured cases on GaN and SiC, ten of this method's conduction edges were within about 0.8 eV, as often high as low. MgO's was about 3 eV too low, and that of an oxide of Al and Ti 1.5 eV too high. So a change in the barrier for electrons between insulators was no better than predicting none.", "caveats": ["By our own rule, a cell is partly crystallised if its cations' strongest Bragg peak is over half a perfect crystal's. Glassy ones have 0.15 to 0.4 of it, and some lie between.", "The hybrid's gaps of these glasses can miss those of real films by about 2 eV either way. Silica's is 9.9 eV against a measured 8.9 (Afanas'ev and Stesmans, 2000), and MgO's barriers on GaN are 2.3 eV for holes and 0.1 for electrons, against a measured 1.2 and 2.8 (Supardan and colleagues, 2019)."], "quench_ps": 13.8, "partly_crystallised": false, "strongest_bragg_peak_of_the_cations": 0.286, "barriers_ev": {"electrons": -0.205, "holes": 2.193}, "r2scan_gap_at_one_k_point_ev": 1.312, "largest_force_left_ev_angstrom": 0.108, "structure_from_learned_potential": {"lattice_angstrom": [[9.228, 5.328, 0.0], [-9.228, 5.328, 0.0], [0.0, 0.0, 49.43]], "sites_fractional": [["Si", 0.9982, 0.5033, 0.5534], ["Si", 0.1699, 0.8381, 0.5541], ["Si", 0.0036, 0.0071, 0.5553], ["Si", 0.168, 0.3361, 0.5536], ["Si", 0.3303, 0.6645, 0.5553], ["Si", 0.3335, 0.171, 0.5536], ["Si", 0.5091, 0.5037, 0.5566], ["Si", 0.6621, 0.8363, 0.557], ["Si", 0.4959, 0.0044, 0.5547], ["Si", 0.6707, 0.3366, 0.5547], ["Si", 0.8352, 0.6716, 0.5532], ["Si", 0.834, 0.1737, 0.556], ["C", 0.1672, 0.6691, 0.5419], ["C", 0.3325, 0.0044, 0.5408], ["C", 0.167, 0.1702, 0.5409], ["C", 0.3383, 0.502, 0.5427], ["C", 0.497, 0.8349, 0.5431], ["C", 0.5032, 0.3363, 0.5424], ["C", 0.6676, 0.6731, 0.5424], ["C", 0.8321, 0.0029, 0.5442], ["C", 0.6667, 0.1681, 0.5421], ["C", 0.8331, 0.5038, 0.5407], ["C", 0.0027, 0.8391, 0.5422], ["C", 0.001, 0.3364, 0.5416], ["Si", 0.167, 0.6671, 0.5036], ["Si", 0.3332, 0.0008, 0.5032], ["Si", 0.1666, 0.1671, 0.5032], ["Si", 0.3348, 0.5004, 0.504], ["Si", 0.4995, 0.8334, 0.5042], ["Si", 0.5007, 0.3341, 0.5039], ["Si", 0.6662, 0.668, 0.504], ["Si", 0.8326, 0.0002, 0.5045], ["Si", 0.6667, 0.1668, 0.5038], ["Si", 0.833, 0.5004, 0.5031], ["Si", 0.0007, 0.8347, 0.5037], ["Si", 0.9998, 0.3334, 0.5035], ["C", 0.1667, 0.5, 0.4908], ["C", 0.3333, 0.8333, 0.4908], ["C", 0.1667, 1.0, 0.4908], ["C", 0.3333, 0.3333, 0.4908], ["C", 0.5, 0.6667, 0.4908], ["C", 0.5, 0.1667, 0.4908], ["C", 0.6667, 0.5, 0.4908], ["C", 0.8333, 0.8333, 0.4908], ["C", 0.6667, 1.0, 0.4908], ["C", 0.8333, 0.3333, 0.4908], ["C", 0.0, 0.6667, 0.4908], ["C", 0.0, 0.1667, 0.4908], ["Si", 0.1667, 0.5, 0.4525], ["Si", 0.3333, 0.8333, 0.4525], ["Si", 0.1667, 1.0, 0.4525], ["Si", 0.3333, 0.3333, 0.4525], ["Si", 0.5, 0.6667, 0.4525], ["Si", 0.5, 0.1667, 0.4525], ["Si", 0.6667, 0.5, 0.4525], ["Si", 0.8333, 0.8333, 0.4525], ["Si", 0.6667, 1.0, 0.4525], ["Si", 0.8333, 0.3333, 0.4525], ["Si", 0.0, 0.6667, 0.4525], ["Si", 0.0, 0.1667, 0.4525], ["C", 0.1667, 0.6667, 0.4398], ["C", 0.3333, 0.0, 0.4398], ["C", 0.1667, 0.1667, 0.4398], ["C", 0.3333, 0.5, 0.4398], ["C", 0.5, 0.8333, 0.4398], ["C", 0.5, 0.3333, 0.4398], ["C", 0.6667, 0.6667, 0.4398], ["C", 0.8333, 0.0, 0.4398], ["C", 0.6667, 0.1667, 0.4398], ["C", 0.8333, 0.5, 0.4398], ["C", 0.0, 0.8333, 0.4398], ["C", 0.0, 0.3333, 0.4398], ["Si", 0.1667, 0.6667, 0.4016], ["Si", 0.3333, 0.0, 0.4016], ["Si", 0.1667, 0.1667, 0.4016], ["Si", 0.3333, 0.5, 0.4016], ["Si", 0.5, 0.8333, 0.4016], ["Si", 0.5, 0.3333, 0.4016], ["Si", 0.6667, 0.6667, 0.4016], ["Si", 0.8333, 0.0, 0.4016], ["Si", 0.6667, 0.1667, 0.4016], ["Si", 0.8333, 0.5, 0.4016], ["Si", 0.0, 0.8333, 0.4016], ["Si", 0.0, 0.3333, 0.4016], ["C", 1.0, 0.5, 0.389], ["C", 0.1667, 0.8333, 0.389], ["C", 0.0, 0.0, 0.389], ["C", 0.1667, 0.3333, 0.389], ["C", 0.3333, 0.6667, 0.389], ["C", 0.3333, 0.1667, 0.389], ["C", 0.5, 0.5, 0.389], ["C", 0.6667, 0.8333, 0.389], ["C", 0.5, 1.0, 0.389], ["C", 0.6667, 0.3333, 0.389], ["C", 0.8333, 0.6667, 0.389], ["C", 0.8333, 0.1667, 0.389], ["Si", 1.0, 0.5, 0.3507], ["Si", 0.1667, 0.8333, 0.3507], ["Si", 0.0, 0.0, 0.3507], ["Si", 0.1667, 0.3333, 0.3507], ["Si", 0.3333, 0.6667, 0.3507], ["Si", 0.3333, 0.1667, 0.3507], ["Si", 0.5, 0.5, 0.3507], ["Si", 0.6667, 0.8333, 0.3507], ["Si", 0.5, 1.0, 0.3507], ["Si", 0.6667, 0.3333, 0.3507], ["Si", 0.8333, 0.6667, 0.3507], ["Si", 0.8333, 0.1667, 0.3507], ["C", 0.1667, 0.6667, 0.3379], ["C", 0.3333, 0.0, 0.3379], ["C", 0.1667, 0.1667, 0.3379], ["C", 0.3333, 0.5, 0.3379], ["C", 0.5, 0.8333, 0.3379], ["C", 0.5, 0.3333, 0.3379], ["C", 0.6667, 0.6667, 0.3379], ["C", 0.8333, 0.0, 0.3379], ["C", 0.6667, 0.1667, 0.3379], ["C", 0.8333, 0.5, 0.3379], ["C", 0.0, 0.8333, 0.3379], ["C", 0.0, 0.3333, 0.3379], ["H", 0.1667, 0.6667, 0.3162], ["H", 0.3333, 0.0, 0.3162], ["H", 0.1667, 0.1667, 0.3162], ["H", 0.3333, 0.5, 0.3162], ["H", 0.5, 0.8333, 0.3162], ["H", 0.5, 0.3333, 0.3162], ["H", 0.6667, 0.6667, 0.3162], ["H", 0.8333, 0.0, 0.3162], ["H", 0.6667, 0.1667, 0.3162], ["H", 0.8333, 0.5, 0.3162], ["H", 0.0, 0.8333, 0.3162], ["H", 0.0, 0.3333, 0.3162], ["Si", 0.0004, 0.5015, 0.0004], ["Si", 0.1698, 0.8366, 0.9978], ["Si", 0.9976, 0.0005, 1.0], ["Si", 0.1672, 0.3383, 0.0001], ["Si", 0.3337, 0.6674, 0.9998], ["Si", 0.3364, 0.1699, 0.0001], ["Si", 0.4988, 0.5035, 0.9994], ["Si", 0.6692, 0.8402, 0.0004], ["Si", 0.5074, 0.0065, 0.0023], ["Si", 0.6711, 0.3383, 0.001], ["Si", 0.8348, 0.6665, 0.9995], ["Si", 0.8376, 0.1707, 0.001], ["C", 0.1676, 0.6699, 0.0119], ["C", 0.3351, 0.0024, 0.0124], ["C", 0.1677, 0.1684, 0.0114], ["C", 0.3342, 0.502, 0.0132], ["C", 0.5005, 0.8352, 0.0128], ["C", 0.5021, 0.3374, 0.0124], ["C", 0.6681, 0.6698, 0.0116], ["C", 0.8351, 0.0033, 0.0138], ["C", 0.6728, 0.1735, 0.0141], ["C", 0.8352, 0.5029, 0.0133], ["C", 0.0019, 0.835, 0.0115], ["C", 0.0021, 0.337, 0.0135], ["Si", 0.1668, 0.6674, 0.0505], ["Si", 0.333, 1.0, 0.0508], ["Si", 0.1668, 0.1669, 0.0505], ["Si", 0.3334, 0.5003, 0.051], ["Si", 0.4999, 0.8332, 0.051], ["Si", 0.5002, 0.3341, 0.0508], ["Si", 0.6669, 0.6671, 0.0504], ["Si", 0.8337, 0.0005, 0.0513], ["Si", 0.6681, 0.1682, 0.0516], ["Si", 0.8336, 0.5004, 0.0512], ["Si", 0.0004, 0.8334, 0.0504], ["Si", 0.0004, 0.3341, 0.0512], ["C", 0.1667, 0.5, 0.0636], ["C", 0.3333, 0.8333, 0.0636], ["C", 0.1667, 1.0, 0.0636], ["C", 0.3333, 0.3333, 0.0636], ["C", 0.5, 0.6667, 0.0636], ["C", 0.5, 0.1667, 0.0636], ["C", 0.6667, 0.5, 0.0636], ["C", 0.8333, 0.8333, 0.0636], ["C", 0.6667, 1.0, 0.0636], ["C", 0.8333, 0.3333, 0.0636], ["C", 0.0, 0.6667, 0.0636], ["C", 0.0, 0.1667, 0.0636], ["Si", 0.1667, 0.5, 0.1019], ["Si", 0.3333, 0.8333, 0.1019], ["Si", 0.1667, 1.0, 0.1019], ["Si", 0.3333, 0.3333, 0.1019], ["Si", 0.5, 0.6667, 0.1019], ["Si", 0.5, 0.1667, 0.1019], ["Si", 0.6667, 0.5, 0.1019], ["Si", 0.8333, 0.8333, 0.1019], ["Si", 0.6667, 1.0, 0.1019], ["Si", 0.8333, 0.3333, 0.1019], ["Si", 0.0, 0.6667, 0.1019], ["Si", 0.0, 0.1667, 0.1019], ["C", 0.1667, 0.6667, 0.1146], ["C", 0.3333, 0.0, 0.1146], ["C", 0.1667, 0.1667, 0.1146], ["C", 0.3333, 0.5, 0.1146], ["C", 0.5, 0.8333, 0.1146], ["C", 0.5, 0.3333, 0.1146], ["C", 0.6667, 0.6667, 0.1146], ["C", 0.8333, 0.0, 0.1146], ["C", 0.6667, 0.1667, 0.1146], ["C", 0.8333, 0.5, 0.1146], ["C", 0.0, 0.8333, 0.1146], ["C", 0.0, 0.3333, 0.1146], ["Si", 0.1667, 0.6667, 0.1528], ["Si", 0.3333, 0.0, 0.1528], ["Si", 0.1667, 0.1667, 0.1528], ["Si", 0.3333, 0.5, 0.1528], ["Si", 0.5, 0.8333, 0.1528], ["Si", 0.5, 0.3333, 0.1528], ["Si", 0.6667, 0.6667, 0.1528], ["Si", 0.8333, 0.0, 0.1528], ["Si", 0.6667, 0.1667, 0.1528], ["Si", 0.8333, 0.5, 0.1528], ["Si", 0.0, 0.8333, 0.1528], ["Si", 0.0, 0.3333, 0.1528], ["C", 1.0, 0.5, 0.1654], ["C", 0.1667, 0.8333, 0.1654], ["C", 0.0, 0.0, 0.1654], ["C", 0.1667, 0.3333, 0.1654], ["C", 0.3333, 0.6667, 0.1654], ["C", 0.3333, 0.1667, 0.1654], ["C", 0.5, 0.5, 0.1654], ["C", 0.6667, 0.8333, 0.1654], ["C", 0.5, 1.0, 0.1654], ["C", 0.6667, 0.3333, 0.1654], ["C", 0.8333, 0.6667, 0.1654], ["C", 0.8333, 0.1667, 0.1654], ["Si", 1.0, 0.5, 0.2037], ["Si", 0.1667, 0.8333, 0.2037], ["Si", 0.0, 0.0, 0.2037], ["Si", 0.1667, 0.3333, 0.2037], ["Si", 0.3333, 0.6667, 0.2037], ["Si", 0.3333, 0.1667, 0.2037], ["Si", 0.5, 0.5, 0.2037], ["Si", 0.6667, 0.8333, 0.2037], ["Si", 0.5, 1.0, 0.2037], ["Si", 0.6667, 0.3333, 0.2037], ["Si", 0.8333, 0.6667, 0.2037], ["Si", 0.8333, 0.1667, 0.2037], ["C", 0.1667, 0.6667, 0.2165], ["C", 0.3333, 0.0, 0.2165], ["C", 0.1667, 0.1667, 0.2165], ["C", 0.3333, 0.5, 0.2165], ["C", 0.5, 0.8333, 0.2165], ["C", 0.5, 0.3333, 0.2165], ["C", 0.6667, 0.6667, 0.2165], ["C", 0.8333, 0.0, 0.2165], ["C", 0.6667, 0.1667, 0.2165], ["C", 0.8333, 0.5, 0.2165], ["C", 0.0, 0.8333, 0.2165], ["C", 0.0, 0.3333, 0.2165], ["H", 0.1667, 0.6667, 0.2382], ["H", 0.3333, 0.0, 0.2382], ["H", 0.1667, 0.1667, 0.2382], ["H", 0.3333, 0.5, 0.2382], ["H", 0.5, 0.8333, 0.2382], ["H", 0.5, 0.3333, 0.2382], ["H", 0.6667, 0.6667, 0.2382], ["H", 0.8333, 0.0, 0.2382], ["H", 0.6667, 0.1667, 0.2382], ["H", 0.8333, 0.5, 0.2382], ["H", 0.0, 0.8333, 0.2382], ["H", 0.0, 0.3333, 0.2382], ["O", 0.1146, 0.6788, 0.8343], ["O", 0.5964, 0.3913, 0.8522], ["Nb", 0.7039, 0.553, 0.8725], ["Nb", 0.181, 0.1733, 0.6118], ["O", 0.8033, 0.9198, 0.8636], ["Nb", 0.6562, 0.835, 0.8879], ["O", 0.1603, 0.3503, 0.9673], ["O", 0.8438, 0.4537, 0.8709], ["O", 0.1748, 0.4814, 0.9225], ["O", 0.1422, 0.4814, 0.7227], ["O", 0.0229, 0.083, 0.8267], ["O", 0.3714, 0.644, 0.6399], ["O", 0.1586, 0.2046, 0.7201], ["O", 0.8372, 0.1994, 0.5889], ["Ta", 0.892, 0.1233, 0.6608], ["O", 0.9841, 0.4883, 0.9674], ["O", 0.6424, 0.8348, 0.5909], ["O", 0.6925, 0.3468, 0.5875], ["O", 0.0595, 0.294, 0.6738], ["O", 0.2551, 0.0614, 0.6326], ["O", 0.0623, 0.3023, 0.873], ["Nb", 0.5069, 0.1654, 0.948], ["O", 0.8398, 0.7001, 0.8511], ["Nb", 0.2583, 0.4439, 0.8797], ["Nb", 0.8346, 0.9885, 0.9426], ["O", 0.261, 0.3437, 0.6324], ["O", 0.7978, 0.8521, 0.9167], ["O", 0.2757, 0.616, 0.8755], ["Nb", 0.3185, 0.7977, 0.8468], ["O", 0.1376, 0.989, 0.9198], ["Nb", 0.0082, 0.34, 0.9403], ["O", 0.3569, 0.1764, 0.9663], ["O", 0.853, 0.0954, 0.698], ["O", 0.5016, 0.7076, 0.921], ["O", 0.8363, 0.6738, 0.5862], ["Nb", 0.2346, 0.5009, 0.6184], ["Ta", 0.0459, 0.2639, 0.8342], ["O", 0.7194, 0.9308, 0.6491], ["O", 0.6827, 0.8657, 0.9677], ["O", 0.5828, 0.6364, 0.8763], ["O", 0.3234, 0.176, 0.5869], ["O", 0.7289, 0.8586, 0.8096], ["Nb", 0.3795, 0.551, 0.9392], ["Nb", 0.5104, 0.0222, 0.8933], ["O", 0.8735, 0.74, 0.6368], ["O", 0.1755, 0.8015, 0.6395], ["Nb", 0.0514, 0.8832, 0.6497], ["O", 0.3614, 0.4193, 0.909], ["Nb", 0.3222, 0.9363, 0.616], ["O", 0.121, 0.3948, 0.8055], ["O", 0.8608, 0.3673, 0.925], ["O", 0.4006, 0.9702, 0.93], ["Ta", 0.8533, 0.5345, 0.9372], ["Nb", 0.8708, 0.8762, 0.8278], ["Nb", 0.7429, 0.324, 0.8457], ["O", 0.3702, 0.9572, 0.8303], ["O", 0.9585, 0.7925, 0.8027], ["O", 0.986, 0.496, 0.5862], ["Nb", 0.85, 0.3565, 0.6122], ["O", 0.8139, 0.2228, 0.6423], ["O", 0.8347, 0.6446, 0.9667], ["O", 0.7637, 0.4539, 0.6326], ["O", 0.9749, 0.9928, 0.9668], ["O", 0.056, 0.5948, 0.7751], ["O", 0.184, 0.8471, 0.5871], ["O", 0.2816, 0.3967, 0.8426], ["O", 0.1723, 0.3333, 0.5872], ["O", 0.3147, 0.5323, 0.7706], ["Nb", 0.9825, 0.6331, 0.8065], ["O", 0.6679, 0.3369, 0.9669], ["O", 0.9648, 0.1663, 0.9238], ["O", 0.5405, 0.0407, 0.9702], ["O", 0.816, 0.4588, 0.8142], ["O", 0.6069, 0.1523, 0.8646], ["O", 0.3364, 0.6571, 0.9671], ["O", 0.0196, 0.6726, 0.9204], ["O", 0.7232, 0.5333, 0.9119], ["O", 0.022, 0.0656, 0.6416], ["O", 0.1754, 0.8426, 0.9648], ["O", 0.474, 0.008, 0.5871], ["Nb", 0.1895, 0.8638, 0.9244], ["Ta", 0.5686, 0.8045, 0.6274], ["O", 0.5165, 0.8712, 0.8694], ["O", 0.0567, 0.4558, 0.6303], ["O", 0.6595, 0.9978, 0.9115], ["Ta", 0.3618, 0.5285, 0.8082], ["Nb", 0.1213, 0.4673, 0.7593], ["Nb", 0.713, 0.5824, 0.616], ["O", 0.4655, 0.9112, 0.6336], ["O", 0.556, 0.2134, 0.9124], ["O", 0.0444, 0.884, 0.6841], ["O", 0.8506, 0.1723, 0.9679], ["Nb", 0.0408, 0.2626, 0.7128], ["O", 0.8597, 0.2386, 0.8342], ["O", 0.9893, 0.2762, 0.7541], ["O", 0.541, 0.5111, 0.5892], ["O", 0.5262, 0.5323, 0.8083], ["O", 0.3163, 0.6453, 0.5885], ["O", 0.4854, 0.506, 0.9662], ["O", 0.3891, 0.7019, 0.8233], ["O", 0.026, 0.0338, 0.5882], ["O", 0.6039, 0.646, 0.6355], ["O", 0.3001, 0.8895, 0.8854]]}, "structure_after_r2scan": {"lattice_angstrom": [[9.228, 5.328, 0.0], [-9.228, 5.328, 0.0], [0.0, 0.0, 49.43]], "sites_fractional": [["Si", 0.9979, 0.4996, 0.5537], ["Si", 0.1691, 0.8339, 0.5537], ["Si", 0.0035, 0.004, 0.5546], ["Si", 0.1675, 0.3322, 0.5535], ["Si", 0.3296, 0.6606, 0.5553], ["Si", 0.334, 0.1683, 0.5527], ["Si", 0.5074, 0.4992, 0.5555], ["Si", 0.6624, 0.832, 0.5564], ["Si", 0.4957, 0.0015, 0.5545], ["Si", 0.6704, 0.3362, 0.5548], ["Si", 0.8343, 0.668, 0.5526], ["Si", 0.8323, 0.1701, 0.5551], ["C", 0.1665, 0.6654, 0.5418], ["C", 0.332, 0.0011, 0.5406], ["C", 0.1669, 0.1675, 0.5406], ["C", 0.3372, 0.4989, 0.5425], ["C", 0.4969, 0.8321, 0.5432], ["C", 0.5028, 0.3332, 0.5417], ["C", 0.6671, 0.6698, 0.5419], ["C", 0.8318, 0.0, 0.5439], ["C", 0.6656, 0.1668, 0.5421], ["C", 0.8338, 0.5014, 0.5407], ["C", 0.002, 0.836, 0.542], ["C", 0.0007, 0.3335, 0.5416], ["Si", 0.1667, 0.6662, 0.5036], ["Si", 0.3331, 0.0002, 0.5031], ["Si", 0.1665, 0.1667, 0.503], ["Si", 0.3345, 0.4999, 0.5039], ["Si", 0.4993, 0.8327, 0.5042], ["Si", 0.5008, 0.3334, 0.5036], ["Si", 0.6661, 0.6673, 0.5037], ["Si", 0.8326, 0.9997, 0.5044], ["Si", 0.6662, 0.1668, 0.5038], ["Si", 0.8332, 0.4998, 0.5032], ["Si", 0.0006, 0.8341, 0.5036], ["Si", 1.0, 0.3332, 0.5035], ["C", 0.1667, 0.5, 0.4908], ["C", 0.3333, 0.8333, 0.4908], ["C", 0.1667, 1.0, 0.4908], ["C", 0.3333, 0.3333, 0.4908], ["C", 0.5, 0.6667, 0.4908], ["C", 0.5, 0.1667, 0.4908], ["C", 0.6667, 0.5, 0.4908], ["C", 0.8333, 0.8333, 0.4908], ["C", 0.6667, 1.0, 0.4908], ["C", 0.8333, 0.3333, 0.4908], ["C", 0.0, 0.6667, 0.4908], ["C", 0.0, 0.1667, 0.4908], ["Si", 0.1667, 0.5, 0.4525], ["Si", 0.3333, 0.8333, 0.4525], ["Si", 0.1667, 1.0, 0.4525], ["Si", 0.3333, 0.3333, 0.4525], ["Si", 0.5, 0.6667, 0.4525], ["Si", 0.5, 0.1667, 0.4525], ["Si", 0.6667, 0.5, 0.4525], ["Si", 0.8333, 0.8333, 0.4525], ["Si", 0.6667, 1.0, 0.4525], ["Si", 0.8333, 0.3333, 0.4525], ["Si", 0.0, 0.6667, 0.4525], ["Si", 0.0, 0.1667, 0.4525], ["C", 0.1667, 0.6667, 0.4398], ["C", 0.3333, 0.0, 0.4398], ["C", 0.1667, 0.1667, 0.4398], ["C", 0.3333, 0.5, 0.4398], ["C", 0.5, 0.8333, 0.4398], ["C", 0.5, 0.3333, 0.4398], ["C", 0.6667, 0.6667, 0.4398], ["C", 0.8333, 0.0, 0.4398], ["C", 0.6667, 0.1667, 0.4398], ["C", 0.8333, 0.5, 0.4398], ["C", 0.0, 0.8333, 0.4398], ["C", 0.0, 0.3333, 0.4398], ["Si", 0.1667, 0.6667, 0.4016], ["Si", 0.3333, 0.0, 0.4016], ["Si", 0.1667, 0.1667, 0.4016], ["Si", 0.3333, 0.5, 0.4016], ["Si", 0.5, 0.8333, 0.4016], ["Si", 0.5, 0.3333, 0.4016], ["Si", 0.6667, 0.6667, 0.4016], ["Si", 0.8333, 0.0, 0.4016], ["Si", 0.6667, 0.1667, 0.4016], ["Si", 0.8333, 0.5, 0.4016], ["Si", 0.0, 0.8333, 0.4016], ["Si", 0.0, 0.3333, 0.4016], ["C", 1.0, 0.5, 0.389], ["C", 0.1667, 0.8333, 0.389], ["C", 0.0, 0.0, 0.389], ["C", 0.1667, 0.3333, 0.389], ["C", 0.3333, 0.6667, 0.389], ["C", 0.3333, 0.1667, 0.389], ["C", 0.5, 0.5, 0.389], ["C", 0.6667, 0.8333, 0.389], ["C", 0.5, 1.0, 0.389], ["C", 0.6667, 0.3333, 0.389], ["C", 0.8333, 0.6667, 0.389], ["C", 0.8333, 0.1667, 0.389], ["Si", 1.0, 0.5, 0.3507], ["Si", 0.1667, 0.8333, 0.3507], ["Si", 0.0, 0.0, 0.3507], ["Si", 0.1667, 0.3333, 0.3507], ["Si", 0.3333, 0.6667, 0.3507], ["Si", 0.3333, 0.1667, 0.3507], ["Si", 0.5, 0.5, 0.3507], ["Si", 0.6667, 0.8333, 0.3507], ["Si", 0.5, 1.0, 0.3507], ["Si", 0.6667, 0.3333, 0.3507], ["Si", 0.8333, 0.6667, 0.3507], ["Si", 0.8333, 0.1667, 0.3507], ["C", 0.1667, 0.6667, 0.3379], ["C", 0.3333, 0.0, 0.3379], ["C", 0.1667, 0.1667, 0.3379], ["C", 0.3333, 0.5, 0.3379], ["C", 0.5, 0.8333, 0.3379], ["C", 0.5, 0.3333, 0.3379], ["C", 0.6667, 0.6667, 0.3379], ["C", 0.8333, 0.0, 0.3379], ["C", 0.6667, 0.1667, 0.3379], ["C", 0.8333, 0.5, 0.3379], ["C", 0.0, 0.8333, 0.3379], ["C", 0.0, 0.3333, 0.3379], ["H", 0.1667, 0.6667, 0.3162], ["H", 0.3333, 0.0, 0.3162], ["H", 0.1667, 0.1667, 0.3162], ["H", 0.3333, 0.5, 0.3162], ["H", 0.5, 0.8333, 0.3162], ["H", 0.5, 0.3333, 0.3162], ["H", 0.6667, 0.6667, 0.3162], ["H", 0.8333, 0.0, 0.3162], ["H", 0.6667, 0.1667, 0.3162], ["H", 0.8333, 0.5, 0.3162], ["H", 0.0, 0.8333, 0.3162], ["H", 0.0, 0.3333, 0.3162], ["Si", 0.9974, 0.4967, 0.0005], ["Si", 0.1658, 0.8318, 0.9979], ["Si", 0.9952, 0.9954, 0.0], ["Si", 0.165, 0.3339, 0.0002], ["Si", 0.3303, 0.6627, 0.9994], ["Si", 0.3337, 0.1659, 0.9998], ["Si", 0.4962, 0.4987, 0.9998], ["Si", 0.6657, 0.835, 0.0005], ["Si", 0.504, 0.0022, 0.0018], ["Si", 0.6681, 0.3344, 0.001], ["Si", 0.8322, 0.6625, 0.9997], ["Si", 0.8347, 0.1653, 0.0013], ["C", 0.165, 0.6658, 0.0117], ["C", 0.3326, 0.9985, 0.012], ["C", 0.1653, 0.1645, 0.0112], ["C", 0.3319, 0.4985, 0.0132], ["C", 0.4975, 0.8315, 0.0124], ["C", 0.4995, 0.3332, 0.0124], ["C", 0.6657, 0.6659, 0.0116], ["C", 0.8326, 0.9986, 0.0137], ["C", 0.6698, 0.1691, 0.0137], ["C", 0.8327, 0.4989, 0.0133], ["C", 0.9993, 0.8311, 0.0118], ["C", 0.9997, 0.3326, 0.0134], ["Si", 0.1664, 0.6667, 0.0504], ["Si", 0.3325, 0.9993, 0.0507], ["Si", 0.1664, 0.1662, 0.0505], ["Si", 0.3329, 0.4997, 0.051], ["Si", 0.4992, 0.8325, 0.0509], ["Si", 0.4998, 0.3333, 0.0509], ["Si", 0.6665, 0.6665, 0.0505], ["Si", 0.8333, 0.9997, 0.0513], ["Si", 0.6677, 0.1676, 0.0515], ["Si", 0.8332, 0.4996, 0.0512], ["Si", 0.9999, 0.8327, 0.0505], ["Si", 0.0, 0.3334, 0.0512], ["C", 0.1667, 0.5, 0.0636], ["C", 0.3333, 0.8333, 0.0636], ["C", 0.1667, 1.0, 0.0636], ["C", 0.3333, 0.3333, 0.0636], ["C", 0.5, 0.6667, 0.0636], ["C", 0.5, 0.1667, 0.0636], ["C", 0.6667, 0.5, 0.0636], ["C", 0.8333, 0.8333, 0.0636], ["C", 0.6667, 1.0, 0.0636], ["C", 0.8333, 0.3333, 0.0636], ["C", 0.0, 0.6667, 0.0636], ["C", 0.0, 0.1667, 0.0636], ["Si", 0.1667, 0.5, 0.1019], ["Si", 0.3333, 0.8333, 0.1019], ["Si", 0.1667, 1.0, 0.1019], ["Si", 0.3333, 0.3333, 0.1019], ["Si", 0.5, 0.6667, 0.1019], ["Si", 0.5, 0.1667, 0.1019], ["Si", 0.6667, 0.5, 0.1019], ["Si", 0.8333, 0.8333, 0.1019], ["Si", 0.6667, 1.0, 0.1019], ["Si", 0.8333, 0.3333, 0.1019], ["Si", 0.0, 0.6667, 0.1019], ["Si", 0.0, 0.1667, 0.1019], ["C", 0.1667, 0.6667, 0.1146], ["C", 0.3333, 0.0, 0.1146], ["C", 0.1667, 0.1667, 0.1146], ["C", 0.3333, 0.5, 0.1146], ["C", 0.5, 0.8333, 0.1146], ["C", 0.5, 0.3333, 0.1146], ["C", 0.6667, 0.6667, 0.1146], ["C", 0.8333, 0.0, 0.1146], ["C", 0.6667, 0.1667, 0.1146], ["C", 0.8333, 0.5, 0.1146], ["C", 0.0, 0.8333, 0.1146], ["C", 0.0, 0.3333, 0.1146], ["Si", 0.1667, 0.6667, 0.1528], ["Si", 0.3333, 0.0, 0.1528], ["Si", 0.1667, 0.1667, 0.1528], ["Si", 0.3333, 0.5, 0.1528], ["Si", 0.5, 0.8333, 0.1528], ["Si", 0.5, 0.3333, 0.1528], ["Si", 0.6667, 0.6667, 0.1528], ["Si", 0.8333, 0.0, 0.1528], ["Si", 0.6667, 0.1667, 0.1528], ["Si", 0.8333, 0.5, 0.1528], ["Si", 0.0, 0.8333, 0.1528], ["Si", 0.0, 0.3333, 0.1528], ["C", 1.0, 0.5, 0.1654], ["C", 0.1667, 0.8333, 0.1654], ["C", 0.0, 0.0, 0.1654], ["C", 0.1667, 0.3333, 0.1654], ["C", 0.3333, 0.6667, 0.1654], ["C", 0.3333, 0.1667, 0.1654], ["C", 0.5, 0.5, 0.1654], ["C", 0.6667, 0.8333, 0.1654], ["C", 0.5, 1.0, 0.1654], ["C", 0.6667, 0.3333, 0.1654], ["C", 0.8333, 0.6667, 0.1654], ["C", 0.8333, 0.1667, 0.1654], ["Si", 1.0, 0.5, 0.2037], ["Si", 0.1667, 0.8333, 0.2037], ["Si", 0.0, 0.0, 0.2037], ["Si", 0.1667, 0.3333, 0.2037], ["Si", 0.3333, 0.6667, 0.2037], ["Si", 0.3333, 0.1667, 0.2037], ["Si", 0.5, 0.5, 0.2037], ["Si", 0.6667, 0.8333, 0.2037], ["Si", 0.5, 1.0, 0.2037], ["Si", 0.6667, 0.3333, 0.2037], ["Si", 0.8333, 0.6667, 0.2037], ["Si", 0.8333, 0.1667, 0.2037], ["C", 0.1667, 0.6667, 0.2165], ["C", 0.3333, 0.0, 0.2165], ["C", 0.1667, 0.1667, 0.2165], ["C", 0.3333, 0.5, 0.2165], ["C", 0.5, 0.8333, 0.2165], ["C", 0.5, 0.3333, 0.2165], ["C", 0.6667, 0.6667, 0.2165], ["C", 0.8333, 0.0, 0.2165], ["C", 0.6667, 0.1667, 0.2165], ["C", 0.8333, 0.5, 0.2165], ["C", 0.0, 0.8333, 0.2165], ["C", 0.0, 0.3333, 0.2165], ["H", 0.1667, 0.6667, 0.2382], ["H", 0.3333, 0.0, 0.2382], ["H", 0.1667, 0.1667, 0.2382], ["H", 0.3333, 0.5, 0.2382], ["H", 0.5, 0.8333, 0.2382], ["H", 0.5, 0.3333, 0.2382], ["H", 0.6667, 0.6667, 0.2382], ["H", 0.8333, 0.0, 0.2382], ["H", 0.6667, 0.1667, 0.2382], ["H", 0.8333, 0.5, 0.2382], ["H", 0.0, 0.8333, 0.2382], ["H", 0.0, 0.3333, 0.2382], ["O", 0.0924, 0.6285, 0.8357], ["O", 0.5738, 0.3557, 0.8533], ["Nb", 0.683, 0.5146, 0.8741], ["Nb", 0.1843, 0.1535, 0.6115], ["O", 0.7761, 0.8748, 0.8634], ["Nb", 0.6347, 0.7993, 0.8891], ["O", 0.159, 0.3434, 0.9671], ["O", 0.8186, 0.4122, 0.8719], ["O", 0.1614, 0.4588, 0.9222], ["O", 0.1302, 0.442, 0.7251], ["O", 0.9986, 0.0405, 0.8279], ["O", 0.3796, 0.6214, 0.6394], ["O", 0.1603, 0.1696, 0.7192], ["O", 0.8314, 0.1912, 0.588], ["Ta", 0.8975, 0.096, 0.6606], ["O", 0.9783, 0.4781, 0.9674], ["O", 0.6458, 0.8241, 0.5902], ["O", 0.6923, 0.3545, 0.588], ["O", 0.062, 0.2665, 0.6748], ["O", 0.2567, 0.0357, 0.6308], ["O", 0.0391, 0.2636, 0.875], ["Nb", 0.5032, 0.1604, 0.9477], ["O", 0.8193, 0.6578, 0.8522], ["Nb", 0.2355, 0.4025, 0.8825], ["Nb", 0.8287, 0.9711, 0.9429], ["O", 0.261, 0.3237, 0.6318], ["O", 0.7865, 0.8326, 0.9173], ["O", 0.2612, 0.5751, 0.8756], ["Nb", 0.2972, 0.7542, 0.848], ["O", 0.1164, 0.9637, 0.9169], ["Nb", 0.9949, 0.322, 0.9411], ["O", 0.352, 0.1701, 0.9659], ["O", 0.8562, 0.0596, 0.6979], ["O", 0.4856, 0.6786, 0.9209], ["O", 0.8333, 0.6665, 0.5856], ["Nb", 0.2389, 0.4846, 0.6179], ["Ta", 0.0216, 0.2207, 0.8365], ["O", 0.7253, 0.9051, 0.649], ["O", 0.6752, 0.8549, 0.9676], ["O", 0.5654, 0.6024, 0.877], ["O", 0.3263, 0.1755, 0.586], ["O", 0.7121, 0.8104, 0.809], ["Nb", 0.3637, 0.5269, 0.9408], ["Nb", 0.4912, 0.9911, 0.8945], ["O", 0.8761, 0.7056, 0.6355], ["O", 0.1771, 0.7716, 0.6384], ["Nb", 0.05, 0.851, 0.6485], ["O", 0.3445, 0.387, 0.9118], ["Nb", 0.323, 0.9084, 0.6155], ["O", 0.0968, 0.3478, 0.8072], ["O", 0.851, 0.351, 0.9256], ["O", 0.3848, 0.9628, 0.9297], ["Ta", 0.8428, 0.5184, 0.9389], ["Nb", 0.8519, 0.8327, 0.8283], ["Nb", 0.7167, 0.2835, 0.8467], ["O", 0.3398, 0.9076, 0.8302], ["O", 0.9414, 0.7488, 0.804], ["O", 0.9859, 0.488, 0.5866], ["Nb", 0.8596, 0.3438, 0.6131], ["O", 0.8256, 0.1987, 0.6415], ["O", 0.8306, 0.6391, 0.9668], ["O", 0.7685, 0.4284, 0.6334], ["O", 0.9722, 0.9822, 0.9667], ["O", 0.0311, 0.5439, 0.777], ["O", 0.182, 0.8371, 0.5866], ["O", 0.2556, 0.3503, 0.8449], ["O", 0.1711, 0.3241, 0.587], ["O", 0.2953, 0.4829, 0.7731], ["Nb", 0.9605, 0.5867, 0.808], ["O", 0.6651, 0.3335, 0.9667], ["O", 0.9523, 0.1496, 0.9238], ["O", 0.5332, 0.0328, 0.9692], ["O", 0.7895, 0.4146, 0.8152], ["O", 0.5711, 0.11, 0.864], ["O", 0.3274, 0.6468, 0.9667], ["O", 0.0056, 0.6521, 0.9204], ["O", 0.7075, 0.5073, 0.9136], ["O", 0.0241, 0.039, 0.6415], ["O", 0.1641, 0.8336, 0.9649], ["O", 0.4725, 0.0025, 0.5869], ["Nb", 0.1737, 0.8449, 0.9247], ["Ta", 0.5768, 0.7817, 0.6268], ["O", 0.496, 0.8365, 0.8708], ["O", 0.0603, 0.4367, 0.6304], ["O", 0.6422, 0.9716, 0.9116], ["Ta", 0.339, 0.4827, 0.811], ["Nb", 0.1038, 0.4201, 0.7614], ["Nb", 0.7111, 0.5495, 0.6134], ["O", 0.4722, 0.8861, 0.6315], ["O", 0.5516, 0.1955, 0.912], ["O", 0.0412, 0.8449, 0.6828], ["O", 0.8466, 0.162, 0.9681], ["Nb", 0.0377, 0.2235, 0.7134], ["O", 0.8358, 0.1989, 0.8363], ["O", 0.982, 0.2282, 0.755], ["O", 0.5356, 0.4993, 0.5879], ["O", 0.5014, 0.4835, 0.8099], ["O", 0.3135, 0.6368, 0.5886], ["O", 0.4801, 0.4944, 0.9666], ["O", 0.3708, 0.6613, 0.8246], ["O", 0.0273, 0.0264, 0.5876], ["O", 0.611, 0.6204, 0.6333], ["O", 0.2809, 0.8507, 0.8868]]}, "definitions": "The barrier for holes is the channel's valence edge less the insulator's, and that for electrons is the insulator's conduction edge less the channel's. By our own rule, the glass's valence edge passes over one filled level for every 20 anions, which in oxides usually puts it 0.2 to 0.7 eV under the highest, and with nitrogen can put it further. Its conduction edge passes over up to as many empty levels that are spread over fewer than ten atoms.", "run_times": ["r²SCAN and HSE06 on the channel's crystal (8 atoms): 8 s on 16 vCPUs (Intel Xeon).", "melt, quench and vibrations of the glass with PET-MAD, 6 runs (105 atoms): 850 to 2,890 s each on 4 vCPUs (AMD EPYC, Intel Xeon).", "r²SCAN relaxation of the glass in the DFT code, 6 runs (105 atoms): 214 to 764 s each on 16 vCPUs (AMD EPYC, Intel Xeon).", "levels of the glass in the DFT code, once with HSE06 and twice with dielectric-dependent PBE0, 6 runs (105 atoms): 308 to 757 s each on 16 vCPUs (AMD EPYC, Intel Xeon).", "melt and quench of the insulator on the channel with PET-MAD, 10 runs (271 atoms): 1,265 to 3,935 s each on 16 vCPUs (AMD EPYC).", "r²SCAN relaxation of the stack in the DFT code, 10 runs (367 atoms): 213 to 912 s each on 16 vCPUs (AMD EPYC, Intel Xeon)."]}